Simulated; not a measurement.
{"formula": "CuNiSnS4", "space_group": "Imma", "property": "magnetic ground state among collinear orders", "method": {"name": "r²SCAN", "program": "dft", "known_error": "On metals of V to Ni other than oxides and halides in our tests, it told rightly whether a magnet has a net moment or is an antiferromagnet in 82 of 96, made strong magnets' net moments 14% too large on average, and gave moments to 13 of 22 that have no magnetic order. Its competing phases and elements may have used any of our builds. Put on one zero, their energies agreed within 0.13 meV per atom in nine of ten, but about one magnetic run in fifty ended in another state."}, "notes": ["The moments are spins alone, and a site's is that within a sphere whose radius is about 0.4 of its atom's shortest bond.", "The values with spin–orbit coupling rest on a further run, with no atom moved and the spins started along c. All the others leave it out.", "The polarisation is averaged over about 0.1 eV.", "Without a U, r²SCAN can turn an insulating sulfide or selenide with moments into a metal, as r²SCAN did GaV₄S₈ in our tests, though most such metals had no gap in HSE06 either.", "r²SCAN can give a metal moments that are too large, or that the real one lacks, and can choose the wrong order."], "caution": "Some of these results are doubtful; see the notes after them.", "structure": {"cell": {"a": 7.091, "b": 7.237, "c": 9.963}, "sites": [["Cu", "4e", 0, 0.25, 0.6343], ["Ni", "4c", 0.25, 0.25, 0.25], ["Sn", "4a", 0, 0, 0], ["S", "8h", 0, 0.024, 0.2521], ["S", "8i", 0.2474, 0.25, 0.4852]], "relaxed_in": "r²SCAN", "starting_structure": "a calculated one from the Alexandria database"}, "values": {"magnetic_order": "ferromagnetic", "kind_of_order_is_decided_in_this_method": true, "net_moment_μB_per_formula_unit": 1.0, "magnetisation_T": 0.091, "site_moments_μB": {"Cu": -0.08, "Ni": 1.0}, "spin_polarisation_at_fermi_level_percent": 100, "whole_band_gap_of_the_insulating_spin_eV": 0.68, "with_spin_orbit": {"sizes_of_spin_moments_μB": {"Ni": 1.0}, "net_spin_moment_μB_per_formula_unit": 1.0}, "without_it_on_the_same_k_points": {"sizes_of_spin_moments_μB": {"Ni": 1.0}, "net_spin_moment_μB_per_formula_unit": 1.0}, "list_of_orders": [{"order": "parallel spins", "energy_meV_per_magnetic_atom": 0}, {"order": "spins opposed in none of the Ni–Ni pairs at 3.55 Å, half at 6.16 Å and all at 7.24 Å", "energy_meV_per_magnetic_atom": 10.8}, {"order": "spins opposed in none of the Ni–Ni pairs at 3.55 Å, half at 6.16 Å and none at 7.24 Å", "energy_meV_per_magnetic_atom": 17.2}, {"order": "spins opposed in half of the Ni–Ni pairs at 3.55 Å, half at 6.16 Å and none at 7.24 Å", "energy_meV_per_magnetic_atom": 26}, {"order": "spins opposed in all of the Ni–Ni pairs at 3.55 Å, all at 6.16 Å and none at 7.24 Å", "energy_meV_per_magnetic_atom": 32}]}, "ground_state": {"method": "r²SCAN", "program": "dft", "energy_above_hull_meV_per_atom": 26}, "notes_on_the_results": {"notes": ["By their coarse meshes of k-points, the list's energies can be several meV off.", "This is the lowest state found from 11 collinear starts. The list's distances and energies, per Ni, are from rougher runs with fewer k-points, on the structure relaxed from parallel spins. With the two compared states relaxed and with the full k-points, the best other state lies 9.9 meV per Ni higher. The list leaves out further states, from +36 up.", "It is a half-metal, with its gap in the minority spin."]}}